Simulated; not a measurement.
{"formula": "Y4Mg3Cu", "space_group": "P4/mmm", "property": "orbital make-up of the electronic states", "method": {"name": "r²SCAN, with Löwdin's projections of the states", "program": "our DFT code", "known_error": "In our tests on 61 crystals, our DFT code and VASP agreed within 0.05 eV on a centre and 1 point on a share nine times in ten, but another choice of orbitals often changes a share by 10 to 60% of itself, and typically moves a centre by 0.1 eV, or by 0.3 for an early metal's d and 0.7 for a metal's p."}, "notes": ["Our DFT code projects the states on free atoms' orbitals, made orthogonal by Löwdin's method, and our own script averages over energy, so counts and shares are approximate.", "A shell's centre is the mean energy of the middle 80% of its filled states, over all its element's atoms, and its marks are the means around their 10% and 90% points. Its count includes its share of the bonds, so a formally empty shell has one too.", "Energies are from the Fermi level, and states are counted down to −12 eV, or −17 for Y 4d. A shell may have gaps between its marks, so its centre is a mean and needn't be a level. Weight in a distant band can pull a mark far out, and the centre too.", "Densities of states are of both spins, and are converged to about 5%, except beside narrow peaks and in dips. Those at the Fermi level are averaged over about 0.1 eV, so beside a steep edge they take in its tail.", "The rest of the states lies in shells that aren't named, such as most elements' outer s, or in no orbital, as between the atoms. Most metals' empty p shells aren't projected on, so their neighbours' counts and shares take in part of that weight.", "The d shell of Y is wide enough to take in part of the neighbours' states, so its weight in the filled states and at the Fermi level can be too high."], "caution": "The crystal's structure or ground state is in some doubt; see the notes after the results.", "structure": {"cell": {"a": 3.639, "c": 15.637}, "sites": [["Y", "2g", 0, 0, 0.1308], ["Y", "2g", 0, 0, 0.3952], ["Mg", "1c", 0.5, 0.5, 0], ["Mg", "2h", 0.5, 0.5, 0.2599], ["Cu", "1d", 0.5, 0.5, 0.5]], "relaxed_in": "r²SCAN", "starting_structure": "a calculated one from the Alexandria database"}, "values": {"filled_shells": {"Y 4d": {"electrons_per_atom": 2.4, "centre_eV": -1.29, "lower_mark_eV": -3.2, "upper_mark_eV": -0.2}, "Cu 3d": {"electrons_per_atom": 9.7, "centre_eV": -3.08, "lower_mark_eV": -3.4, "upper_mark_eV": -2.7}}, "states_at_the_fermi_level_per_eV_per_atom": 0.73, "mean_states_per_eV_per_atom_in_ranges_from_the_fermi_level": {"−1.5 to 0 eV": 0.77, "−0.3 to 0 eV": 0.92, "0 to 0.3 eV": 0.84, "0 to 1.5 eV": 0.81}, "shares_at_the_fermi_level_percent": {"Y 4d": 70, "Cu 3d": 2, "the rest": 28}, "states_at_the_fermi_level_per_eV_per_atom_of_its_element": {"Y 4d": 1.03, "Cu 3d": 0.11}}, "ground_state": {"method": "r²SCAN", "program": "our DFT code", "energy_above_hull_meV_per_atom": 23, "magnetic_order": "antiferromagnetic", "kind_of_order_is_decided_in_this_method": false}, "notes_on_the_results": {"notes": ["Within 1.5 eV of the Fermi level the density of states, per eV and atom and averaged over about 0.1 eV, is highest (1.13) at +0.30 eV. It stays above half of that from −1.33 to +0.68 eV. Within 1.5 eV of the Fermi level it is lowest (0.42) at the lower end of that range.", "The remaining notes are on the crystal's structure and ground state.", "The magnetic order is undecided, since the lowest states are too close to rank with confidence. Only some starts reach its moments, and DFT often gives such a metal moments that the real one lacks, so this one's may not be real."]}, "run_times": {"this_property": ["Our DFT code, r²SCAN single point with density of states (8 atoms, 300 k-points, 1,620-point k-mesh for the density of states, spin-polarised): 49 s on 16 vCPUs (AMD EPYC)."]}}